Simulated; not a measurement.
{"fragment": "CH2CHCH", "formula": "C3H4", "face": "HfN(100)", "about": "Part of a network of reactions for the thermal atomic layer deposition of HfN on itself. The slab was cut from the crystal at rev-vdW-DF2's lattice (a = 4.529 Å), and is 6.9 Å thick, with its lowest 50% of atoms held and Hf and N outermost. In rev-vdW-DF2 it had the lowest surface energy of 6 endings with the film's own formula, of 6 low-index faces that aren't polar, each in its smallest cell. In rev-vdW-DF2's tests of this slab with Cl, CO and an adatom, a finer k-mesh than the energies' moved an energy of adsorption by up to 0.02 eV (1.1%), a wider cell (where the site was the same) by 0.01 eV (0.6%), and more held layers by 0.07 eV (3.0%), where the percentages are of those energies' mean size. Its low work function can bring the program's warning of density in the vacuum, but 7.5 Å more vacuum moved the energies of NH₃, NH₂ and Br by at most 0.001 eV (0.1% of their binding). Vibrations are taken on a rigid slab, so by the reduced mass the stretch of a bond to one of its N, other than H's, can be a quarter or more too low.", "method": "Plane-wave PAW DFT. rev-vdW-DF2 made the structures and vibrations, from starts that learned potentials proposed, and r²SCAN+rVV10, optB88-vdW and RPBE are single points on those structures. optB88-vdW is close kin to rev-vdW-DF2, so their agreement shows little, and RPBE has no dispersion, so it binds large fragments too weakly. A star marks what is adsorbed. Each fragment is alone in its cell on a clean face, where a film that grows is crowded and rough. Energies are electronic, with no zero-point energy unless they say so. The slab is Hf40N40, with its lowest 40 atoms held, in a cell of 1.03 nm² by 25 Å, with a dipole correction. Its k-mesh is 2×2 shifted for structures and 3×3 for energies, which are extrapolated from a Gaussian smearing of 0.2 eV. Each energy had a search for lower electronic states. rev-vdW-DF2's also tested for a magnet, and the other methods have spin only where it found one. Free molecules and solids were relaxed in rev-vdW-DF2 too, in cells and meshes of their own, and each method has one cutoff for them and the slab. Atoms count as bonded within 1.22 times the sum of their covalent radii plus 0.1 Å, and hollows of different stacking aren't told apart. Wavenumbers are with the slab held still, so by the reduced mass the stretch of a bond to one of its atoms is too low, by up to about half where that atom is much the lighter.", "search": "The learned potential PET-MAD relaxed 112 starts, which were made by docking it at random sites. It then tried 64 changes to the lowest. Another learned potential relaxed 144 more starts. DFT relaxed 3 of the proposed structures.", "known_errors": ["Against 9 binding energies of H, O and small molecules on Ru, Rh and Ir, derived from measurements, the mean absolute error was 0.33 eV (29% of the mean size) in rev-vdW-DF2, 0.49 (43%) in r²SCAN+rVV10, 0.33 (29%) in optB88-vdW and 0.29 (25%) in RPBE. In rev-vdW-DF2, all of them were too strong. RPBE's error is mostly that of NH₃ and two alkanes, which it binds too weakly or not at all. In rev-vdW-DF2, 7 differences between them of over 0.2 eV (0.61 on average) were 25% off, and 100% had the right sign. So rev-vdW-DF2 missed our pass mark (0.2 eV and 25%, with differences under 50% off and 85% right in sign). Trends between faces are barely tested. No measured case had a halogen, a precursor or a large ligand, or was on Mo or a compound.", "A random 75 early fragments were searched again, about three times as hard and from another seed. In rev-vdW-DF2 that found a state over 0.1 eV lower (3% of a mean formation energy) in 6 of them, by at most 0.8 eV. The larger ones among them had had about 50 to 65 starts on PET-MAD, where later ones have 112."], "formation_energy_eV": {"reaction": "3 CH4(g) → CH2CHCH* + 4 H2(g)", "rev-vdW-DF2": 2.65, "r²SCAN+rVV10": 2.62, "optB88-vdW": 2.42, "RPBE": 3.53, "range": "1.11 eV, 40% of their mean size (0.23 eV without RPBE)", "signs": "agree"}, "in_rev-vdW-DF2": {"bonded": "C to 2 Hf; C to 1 Hf (×2)", "bonds_to_the_slab_Å": {"C1–Hf(s)": [2.36, 2.55], "C3–Hf(s)": [2.81], "C5–Hf(s)": [2.39]}, "own_bonds_Å": {"C1–H2": 1.11, "C1–C3": 1.4, "C3–H4": 1.1, "C3–C5": 1.47, "C5–H6": 1.1, "C5–H7": 1.11}, "bader_charge_e": -1.23, "bader_charges_e": {"C1": -0.59, "H2": -0.04, "C3": -0.13, "H4": -0.01, "C5": -0.37, "H6": -0.02, "H7": -0.06}, "work_function_eV": {"clean": 2.87, "with_it": 3.31}, "d_band_centre_of_the_bonded_atoms_when_clean_eV": 1.44, "largest_move_of_a_slab_atom_Å": 0.27, "wavenumbers_cm-1": "101 177 205 287 365 396 511 590 723 862 943 952 1041 1190 1279 1388 1413 2841 2871 2920 2965", "poses_and_their_eV_above_it_on_the_structures_mesh": [["C to 2 Hf; C to 1 Hf (×2)", 0.0], ["C to 1 Hf (×2)", 0.09], ["C to 2 Hf (×2); C to 1 Hf", 0.17]], "structure_Å": "C1 0.00 0.00 1.96; H2 -0.87 -0.51 2.42; C3 1.19 -0.53 2.45; H4 1.10 -1.41 3.13; C5 2.59 -0.10 2.26; H6 3.25 -0.52 3.03; H7 2.68 1.00 2.30; Hf(s) 0.36 -1.57 -0.02; Hf(s) -0.57 1.35 0.11; Hf(s) 3.38 -0.58 0.06"}, "run_times": ["a search for a fragment's poses with the learned potential PET-MAD (87 atoms): 501 s on 16 vCPUs (Intel Xeon).", "relaxations with a learned potential, and not DFT (87 atoms): 26 s on one shared H100.", "rev-vdW-DF2 relaxation of a slab, 4 runs (80 to 87 atoms): 41 to 326 s each on 16 vCPUs (AMD EPYC, Intel Xeon).", "rev-vdW-DF2 single point on a slab, with a search for lower electronic states, 4 runs (80 to 87 atoms): 50 to 1,223 s each on 16 vCPUs (AMD EPYC, Intel Xeon).", "r²SCAN+rVV10 single point on a slab, with a search for lower electronic states, 2 runs (80 to 87 atoms): 185 to 418 s each on 16 vCPUs (AMD EPYC, Intel Xeon).", "optB88-vdW single point on a slab, with a search for lower electronic states, 2 runs (80 to 87 atoms): 68 to 271 s each on 16 vCPUs (AMD EPYC, Intel Xeon).", "RPBE single point on a slab, with a search for lower electronic states, 2 runs (80 to 87 atoms): 60 to 61 s each on 16 vCPUs (AMD EPYC).", "rev-vdW-DF2 force constants of an adsorbate by finite differences in the DFT code, 2 runs (87 atoms): 556 to 1,685 s each on 16 vCPUs (Intel Xeon)."]}